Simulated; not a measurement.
{"formula": "La2Ag3ZnAl4", "space_group": "P-4m2", "property": "orbital make-up of the electronic states", "method": {"name": "r²SCAN, with Löwdin's projections of the states", "program": "our DFT code", "known_error": "In our tests on 61 crystals, our DFT code and VASP agreed within 0.05 eV on a centre and 1 point on a share nine times in ten, but another choice of orbitals often changes a share by 10 to 60% of itself, and typically moves a centre by 0.1 eV, or by 0.3 for an early metal's d and 0.7 for a metal's p."}, "notes": ["Our DFT code projects the states on free atoms' orbitals, made orthogonal by Löwdin's method, and our own script averages over energy, so counts and shares are approximate.", "A shell's centre is the mean energy of the middle 80% of its filled states, over all its element's atoms, and its marks are the means around their 10% and 90% points. Its count includes its share of the bonds, so a formally empty shell has one too.", "In our tests against measurement (in arXiv:1505.05245 and arXiv:2007.11150), r²SCAN put the d states of Zn and Cd 1.6 to 3.2 eV too high.", "Energies are from the Fermi level, and states are counted down to −12 eV, or −17 for La 5d, Zn 3d and Al 3p. A shell may have gaps between its marks, so its centre is a mean and needn't be a level. Weight in a distant band can pull a mark far out, and the centre too.", "Densities of states are of both spins, and are converged to about 5%, except beside narrow peaks and in dips. Those at the Fermi level are averaged over about 0.1 eV, so beside a steep edge they take in its tail.", "The rest of the states lies in shells that aren't named, such as most elements' outer s, or in no orbital, as between the atoms. Most metals' empty p shells aren't projected on, so their neighbours' counts and shares take in part of that weight.", "The d shell of La is wide enough to take in part of the neighbours' states, so its weight in the filled states and at the Fermi level can be too high.", "The f shell of La is empty in the free atom, so its count is mixed in from other states, and its weight in the filled states and at the Fermi level depends much on the projection."], "values": {"filled_shells": {"La 5d": {"electrons_per_atom": 2.3, "centre_eV": -1.91, "lower_mark_eV": -6.0, "upper_mark_eV": -0.2}, "La 4f": {"electrons_per_atom": 0.1, "centre_eV": -1.55, "lower_mark_eV": -5.3, "upper_mark_eV": -0.2}, "Ag 4d": {"electrons_per_atom": 9.7, "centre_eV": -5.53, "lower_mark_eV": -6.2, "upper_mark_eV": -4.6}, "Zn 3d": {"electrons_per_atom": 9.9, "centre_eV": -7.35, "lower_mark_eV": -7.5, "upper_mark_eV": -7.0}, "Al 3p": {"electrons_per_atom": 2.5, "centre_eV": -2.36, "lower_mark_eV": -6.2, "upper_mark_eV": -0.4}}, "states_at_the_fermi_level_per_eV_per_atom": 0.5, "mean_states_per_eV_per_atom_in_ranges_from_the_fermi_level": {"−1.5 to 0 eV": 0.58, "−0.3 to 0 eV": 0.55, "0 to 0.3 eV": 0.43, "0 to 1.5 eV": 0.33}, "shares_at_the_fermi_level_percent": {"La 5d": 43, "Al 3p": 37, "Ag 4d": 5, "La 4f": 3, "the rest": 12}, "states_at_the_fermi_level_per_eV_per_atom_of_its_element": {"La 5d": 1.07, "La 4f": 0.082, "Ag 4d": 0.077, "Zn 3d": 0.013, "Al 3p": 0.47}}, "structure": {"cell": {"a": 4.421, "c": 10.776}, "sites": [["La", "2g", 0, 0.5, 0.2458], ["Ag", "1a", 0, 0, 0], ["Ag", "2g", 0, 0.5, 0.6316], ["Zn", "1b", 0.5, 0.5, 0], ["Al", "1c", 0.5, 0.5, 0.5], ["Al", "1d", 0, 0, 0.5], ["Al", "2g", 0, 0.5, 0.8701]], "relaxed_in": "r²SCAN", "starting_structure": "a calculated one from the Alexandria database"}, "ground_state": {"method": "r²SCAN", "program": "our DFT code", "energy_above_hull_meV_per_atom": 26, "magnetic_order": "none"}, "notes_on_the_results": {"notes": ["Within 1.5 eV of the Fermi level the density of states, per eV and atom and averaged over about 0.1 eV, is highest (0.79) at −0.60 eV. It stays above half of that from −1.58 to +0.33 eV, which reaches beyond those 1.5 eV. Within 1.5 eV of the Fermi level it is lowest (0.25) at +1.10 eV."]}, "run_times": {"this_property": ["Our DFT code, r²SCAN single point with density of states (10 atoms, 256 k-points, 1,350-point k-mesh for the density of states): 32 s on 16 vCPUs (AMD EPYC)."]}}